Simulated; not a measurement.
{"material": "amorphous Hf₅₀Al₂₅La₂₅ oxynitride with 11% N", "family": "amorphous high-κ oxides", "design": {"base": "Hf", "second": "La", "second_percent": 25, "third": "Al", "third_percent": 25, "fourth": null, "fourth_percent": 0, "nitrogen": 11}, "nominal_atomic_percent": {"Al": 9.4, "Hf": 18.81, "La": 9.4, "N": 6.86, "O": 55.53}, "method": "One cell of this glass, which learned potentials quenched from the melt and DFT then relaxed. One cell's values scatter about the glass's. Springs kept the hot anions from pairing. So fast a quench leaves more disorder than a real glass has, and the composition may really crystallise or unmix. VASP then calculated the cells in r²SCAN+rVV10 at one k-point, without spin. A learned potential proposes how the ions follow a strain or a field, and directions in which it slides are pinned. That can leave one cell's modulus a fifth too high. The moduli are Voigt's averages, an upper bound. Neighbours are counted within 1.32 times the cation's usual distance to its three nearest anions, and their means are over the cations. The mean bond length averages each kind of bond's median. The formation energy is from the elements' crystals and molecules, with no correction. The electrons' responses are plain r²SCAN's. The spectrum is of independent electrons on a finer mesh, with the empty bands raised by HSE06's shift. Tauc's line is fitted where α is 30,000 to 200,000 per cm, and no gap is given where it ends well below the cells' lowest transitions. The index is at 633 nm, from ε∞ in a finite field, with that spectrum's dispersion.", "check_against_measurements": {"summary": "Against measurements on dense films and bulk glasses of oxides and oxynitrides, this method's mean error, and its root-mean-square error in a change, were: density 1% low and 5% (45 cases); Young's modulus 18% low and 21% (29 cases); index 1% high and 3% (34 cases); dielectric constant κ 3% low and 37% (76 cases); Tauc gap 13% low and 23% (31 cases, and 1 with no value). Over amorphous materials of all sorts, they were 1% high and 2% for 50 bond lengths, and 1% high and 13% for 53 coordination numbers. No formation energy or thermal conductivity was compared.", "properties": {"density": {"bar": "met", "least_change_taken_as_resolved": "12%"}, "Young's modulus": {"bar": "missed, with an error in a change of 21% (23% among films), against a bar of 11% and 64% for predicting no change", "least_change_taken_as_resolved": "26%"}, "refractive index": {"bar": "missed, with an error in a change of 4.1% among films, against a bar of 3.5% and 19% for predicting no change", "least_change_taken_as_resolved": "7%"}, "dielectric constant κ": {"bar": "missed, with an error in a change of 37% (45% among films), against a bar of 15% and 90% for predicting no change", "least_change_taken_as_resolved": "57%"}, "Tauc gap": {"bar": "missed, with an error in a change of 23%, against a bar of 9% and 39% for predicting no change", "least_change_taken_as_resolved": "26%"}, "mean bond length": {"bar": "missed, with an error in a change of 2.7% among films, against a bar of 2% and 22% for predicting no change", "least_change_taken_as_resolved": "4%"}, "mean coordination number": {"bar": "missed, with an error in a change of 13% (15% among films), against a bar of 10% and 69% for predicting no change", "least_change_taken_as_resolved": "17%"}}}, "atoms_in_the_cell": {"Al": 10, "Hf": 19, "La": 9, "N": 7, "O": 56}, "density_g_per_cm3": 7.541, "youngs_modulus_gpa": 133.213, "mean_coordination": 6.0, "mean_bond_length_angstrom": 2.167, "formation_energy_ev_per_atom": -3.387, "static_dielectric_constant": 22.132, "refractive_index": 2.089, "tauc_gap_ev": 4.199, "bulk_modulus_gpa": 117.135, "shear_modulus_gpa": 50.827, "electronic_dielectric_constant": 4.219, "hse06_gap_between_levels_at_gamma_ev": 4.145, "failures": [], "structure_from_the_learned_potential": {"cubic_cell_side_angstrom": 10.915, "positions_angstrom": {"Al": [[7.38, 4.285, 8.211], [7.775, 1.138, 1.72], [5.488, 1.573, 8.863], [5.306, 4.454, 9.964], [1.123, 7.183, 9.911], [3.36, 10.534, 9.073], [10.863, 5.196, 3.689], [1.915, 6.82, 4.842], [7.609, 7.32, 6.87], [8.435, 1.688, 4.366]], "Hf": [[10.563, 7.308, 1.743], [3.029, 1.966, 0.321], [5.909, 2.347, 5.686], [5.729, 9.93, 0.099], [8.465, 1.321, 9.657], [4.677, 7.46, 3.212], [2.92, 1.269, 6.633], [2.763, 9.108, 1.028], [2.929, 5.631, 0.775], [10.317, 2.073, 7.463], [8.011, 10.77, 6.578], [10.42, 5.723, 7.128], [7.158, 6.347, 0.654], [4.794, 7.293, 9.484], [10.023, 7.934, 4.936], [7.481, 9.055, 3.449], [2.605, 3.413, 3.942], [5.214, 3.576, 2.137], [0.154, 10.779, 10.744]], "La": [[2.121, 3.958, 8.525], [7.68, 5.331, 3.958], [4.888, 9.206, 6.496], [4.619, 0.295, 3.169], [0.625, 9.5, 7.361], [0.662, 0.182, 3.448], [8.687, 8.678, 9.39], [4.527, 5.397, 6.217], [10.547, 3.359, 0.966]], "N": [[0.244, 3.846, 7.154], [0.614, 6.916, 3.558], [3.635, 1.436, 8.957], [4.75, 9.39, 9.253], [4.411, 3.444, 0.26], [2.875, 7.477, 10.305], [9.276, 0.001, 8.144]], "O": [[6.846, 4.673, 1.765], [8.477, 2.249, 0.522], [6.992, 0.717, 4.833], [7.74, 7.376, 5.104], [9.864, 5.582, 5.111], [8.689, 9.718, 4.965], [2.002, 10.276, 10.142], [4.036, 0.118, 0.607], [5.558, 9.081, 4.167], [2.914, 10.122, 7.357], [7.513, 3.127, 4.524], [8.992, 7.091, 0.342], [0.585, 9.158, 1.267], [9.273, 8.247, 2.995], [10.603, 1.698, 9.736], [5.746, 7.076, 7.458], [0.912, 1.17, 1.134], [0.869, 6.193, 0.515], [6.535, 0.657, 10.056], [6.213, 1.844, 2.156], [2.974, 7.253, 2.082], [0.768, 5.983, 8.708], [1.804, 3.703, 10.885], [3.423, 4.726, 2.499], [9.484, 7.864, 7.036], [8.345, 5.737, 7.572], [6.098, 3.185, 9.018], [5.381, 5.821, 4.098], [9.691, 5.3, 2.337], [6.425, 4.095, 6.639], [2.037, 1.639, 4.81], [2.347, 5.087, 5.069], [3.759, 3.081, 6.654], [7.108, 10.352, 1.884], [6.755, 7.368, 2.436], [3.252, 2.121, 2.322], [4.493, 0.572, 5.598], [9.153, 1.237, 2.866], [6.429, 1.078, 7.38], [4.132, 5.312, 8.838], [6.562, 8.065, 10.505], [9.454, 1.417, 5.75], [1.057, 0.972, 7.372], [0.374, 9.503, 5.072], [2.616, 10.061, 2.833], [0.846, 7.153, 6.233], [4.726, 3.068, 4.2], [0.71, 3.672, 3.207], [7.212, 9.085, 7.311], [4.762, 8.891, 1.578], [4.967, 6.072, 0.315], [0.072, 8.59, 9.562], [6.887, 5.352, 9.734], [3.507, 7.592, 4.998], [8.622, 2.96, 8.404], [9.073, 10.531, 10.859]]}}, "structure_relaxed_by_dft": {"cubic_cell_side_angstrom": 10.915, "positions_angstrom": {"Al": [[7.378, 4.29, 8.227], [7.711, 1.222, 1.732], [5.514, 1.575, 8.875], [5.313, 4.454, 10.001], [1.134, 7.173, 9.903], [3.371, 10.539, 9.106], [10.87, 5.179, 3.688], [1.935, 6.787, 4.844], [7.594, 7.315, 6.844], [8.428, 1.739, 4.366]], "Hf": [[10.579, 7.287, 1.732], [3.058, 2.003, 0.346], [5.907, 2.335, 5.7], [5.743, 9.937, 0.109], [8.466, 1.311, 9.638], [4.708, 7.437, 3.156], [2.939, 1.249, 6.66], [2.769, 9.106, 1.044], [2.948, 5.579, 0.74], [10.315, 2.088, 7.455], [8.009, 10.769, 6.55], [10.418, 5.73, 7.127], [7.176, 6.356, 0.642], [4.815, 7.29, 9.495], [10.047, 7.931, 4.917], [7.486, 9.071, 3.439], [2.551, 3.382, 3.96], [5.201, 3.717, 2.264], [0.15, 10.754, 10.763]], "La": [[2.138, 3.959, 8.491], [7.737, 5.357, 3.899], [4.865, 9.175, 6.48], [4.618, 0.314, 3.17], [0.616, 9.524, 7.361], [0.648, 0.209, 3.461], [8.69, 8.66, 9.365], [4.559, 5.358, 6.159], [10.535, 3.306, 0.974]], "N": [[0.259, 3.849, 7.133], [0.643, 6.891, 3.547], [3.666, 1.446, 8.982], [4.755, 9.384, 9.275], [4.363, 3.569, 0.352], [2.889, 7.466, 10.291], [9.285, 10.9, 8.106]], "O": [[6.898, 4.668, 1.717], [8.453, 2.249, 0.498], [6.999, 0.74, 4.81], [7.677, 7.364, 5.079], [9.868, 5.591, 5.104], [8.699, 9.709, 4.935], [2.012, 10.293, 10.172], [4.056, 0.137, 0.626], [5.573, 9.071, 4.161], [2.919, 10.12, 7.384], [7.479, 3.168, 4.537], [9.02, 7.067, 0.315], [0.582, 9.139, 1.268], [9.269, 8.202, 2.988], [10.584, 1.674, 9.749], [5.724, 7.065, 7.431], [0.856, 1.155, 1.171], [0.889, 6.18, 0.504], [6.542, 0.65, 10.063], [6.163, 1.944, 2.178], [3.011, 7.246, 2.055], [0.759, 5.98, 8.701], [1.777, 3.655, 10.85], [3.26, 4.699, 2.512], [9.476, 7.856, 6.993], [8.339, 5.752, 7.585], [6.126, 3.18, 9.087], [5.345, 5.636, 3.844], [9.71, 5.296, 2.329], [6.414, 4.082, 6.677], [2.055, 1.583, 4.834], [2.359, 5.056, 5.122], [3.767, 3.069, 6.684], [7.084, 10.422, 1.907], [6.775, 7.377, 2.42], [3.222, 2.121, 2.343], [4.53, 0.558, 5.636], [9.122, 1.315, 2.848], [6.475, 1.108, 7.396], [4.133, 5.305, 8.862], [6.586, 8.092, 10.514], [9.447, 1.434, 5.74], [1.07, 1.002, 7.408], [0.38, 9.506, 5.073], [2.601, 10.074, 2.829], [0.856, 7.154, 6.223], [4.675, 3.062, 4.25], [0.642, 3.607, 3.265], [7.201, 9.078, 7.275], [4.774, 8.921, 1.605], [4.988, 6.116, 0.357], [0.091, 8.593, 9.552], [6.86, 5.397, 9.713], [3.57, 7.506, 4.98], [8.636, 2.978, 8.405], [9.061, 10.501, 10.816]]}}, "run_times": ["melt and quench on the learned potential PET-MAD-S 1.6, 6 runs (101 atoms): 5,602 to 10,683 s each on 4 vCPUs (AMD EPYC, Intel Xeon).", "r²SCAN+rVV10 relaxation in VASP, 6 runs (101 atoms): 325 to 2,528 s each on 16 vCPUs (AMD EPYC, Intel Xeon).", "r²SCAN response to a field in VASP, 4 runs (101 atoms): 2,029 to 5,163 s each on 16 vCPUs (AMD EPYC).", "r²SCAN+rVV10 force constants in VASP, 4 runs (101 atoms): 985 to 2,303 s each on 16 vCPUs (AMD EPYC).", "r²SCAN+rVV10 elastic constants in VASP, 6 runs (101 atoms): 1,038 to 3,242 s each on 16 vCPUs (AMD EPYC, Intel Xeon).", "HSE06 levels in VASP, 4 runs (101 atoms): 221 to 452 s each on 16 vCPUs (AMD EPYC, Intel Xeon).", "r²SCAN optical spectrum in VASP, 4 runs (101 atoms): 715 to 845 s each on 16 vCPUs (AMD EPYC, Intel Xeon)."]}